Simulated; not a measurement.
{"series": "Selective deposition: BuCN [pentanenitrile] on each surface", "what_changes": "the surface", "about": "These values are gathered from the members' own records, and the series may have further members that aren't given here. A pair of members is compared in the methods that have both. The methods disagree on it if two put it in opposite orders, each by more than any stated margin, and it's otherwise too close to tell if one is within that margin. Signs are counted likewise. A percentage is null where the mean size is within the margin. Agreement between methods doesn't show that they're right.", "quantities": [{"quantity": "the whole molecule's adsorption energy, in eV", "methods_and_checks": ["Plane-wave PAW DFT on slabs in the DFT code. Learned potentials proposed the structures, r²SCAN+rVV10 converged them, and any other method is a single point on those. Energies have no zero-point terms. The fastest of the searched reactions is taken for each member, by transition-state theory at 250 °C and 10 Pa, so its sort can change along the series. No rate can exceed the gas's collisions with a site. A star marks what is bound to the surface, and an amorphous face is one small patch, whose sites may not be typical. A product can fall back until its by-product leaves, or until a further step uses it up, which is assumed to take a second. An H atom that splits off an arriving molecule on a metal is assumed not to return. This method's transition states missed our check against measurements: r²SCAN+rVV10 put 18 of 19, mostly of small molecules on silicon and metals, lower against the gas than experiments do, and was off by 0.38 eV on average (76% of their mean size, or 3.7 decades in a rate at 250 °C), and rev-vdW-DF2 by 0.30 eV (59%). A second check judged r²SCAN+rVV10's mean errors by pass marks that we fixed beforehand. Its measurements are mostly of small molecules, and its desorptions mostly of weakly bound ones, near 200 K. The 55 free-energy barriers to desorption from metals were 22% off, mostly too high, which passes, but is no better than guessing one value for all (rev-vdW-DF2 was 30% off, mostly too low, and misses). Without Au and Ag r²SCAN+rVV10's error is 32%, which would miss. The 31 on bare oxides and graphite were 18% off, which passes (rev-vdW-DF2 was 29% off, and misses). The 20 prefactors of desorption were 1.5 decades off, mostly too high, which only just passes, but is no better than guessing one value for all. The 16 free-energy barriers to a first reaction on metals were 26% off, mostly too low, which misses (rev-vdW-DF2 was 26% off, mostly too low, and misses). The 14 free-energy barriers to a layer's decomposition on metals were 51% off, mostly too high, which misses, and is no better than guessing one value for all (rev-vdW-DF2 was 50% off, and misses). The worst was four times too high, in a perfect layer that left its fragments no free site, and 3 more layers gave no value. The 10 chances that a precursor reacts at a collision were 4.2 decades off, too high in 8, which misses, and is no better than guessing one value for all (rev-vdW-DF2 was 4.0 decades off, too high in 8, and misses). About half of those references are our estimates from the dose that saturates a face, whereas the calculation is for its best site. The 12 chances that H₂ or CH₄ reacts at a collision with a metal were 1.6 decades off, too high in 12, which passes (rev-vdW-DF2 was 1.0 decades off, too high in 10, and passes). The 43 full layers' densities were 27% off, which misses. On metals the outcome was right for 42 of 43 molecules that react on heating, and 18 of 27 that leave whole, which misses. Another 5 of its slowest cases hadn't ended. No rate was checked for a precursor of Mo, Ru or Hf, on a native oxide, or for any precursor on a layer. These are calculated steps on ideal slabs, and no forecast of whether or where a film grows, even where the methods agree. A rule that we built on such steps called 22 of 50 published cases of selective deposition rightly (44%), where always saying “no selectivity” gets 25."], "members": [{"member": "amorphous HfO₂ with 6.7 OH per nm²", "r²SCAN+rVV10": -1.18, "rev-vdW-DF2": -0.97, "optB88-vdW": -1.19, "HSE06-D3(BJ)": -1.23, "ωB97M-V": -1.23}, {"member": "amorphous SiO₂ with 4.1 OH per nm²", "r²SCAN+rVV10": -1.25, "rev-vdW-DF2": -1.19, "optB88-vdW": -1.45, "HSE06-D3(BJ)": -1.32, "ωB97M-V": -1.25}, {"member": "bare Cu(111)", "r²SCAN+rVV10": -0.94, "rev-vdW-DF2": -0.71, "optB88-vdW": -0.8}, {"member": "bare Mo(110)", "r²SCAN+rVV10": -3.76, "rev-vdW-DF2": -3.44, "optB88-vdW": -3.35}, {"member": "bare Ru(0001)", "r²SCAN+rVV10": -2.47, "rev-vdW-DF2": -2.15, "optB88-vdW": -2.03}, {"member": "bare TiN(100)", "r²SCAN+rVV10": -1.06, "rev-vdW-DF2": -0.92, "optB88-vdW": -1.05}, {"member": "bare W(110)", "r²SCAN+rVV10": -4.14, "rev-vdW-DF2": -3.66, "optB88-vdW": -3.53}, {"member": "methylated amorphous SiO₂ (a model of SiOCH), with 2.8 Si–CH₃ and 1.4 OH per nm²", "r²SCAN+rVV10": -0.9, "rev-vdW-DF2": -0.85, "optB88-vdW": -1.11, "HSE06-D3(BJ)": -1.0, "ωB97M-V": -0.95}]}, {"quantity": "the energy of the fastest reaction's top, from the reactants, in eV", "methods_and_checks": ["Plane-wave PAW DFT on slabs in the DFT code. Learned potentials proposed the structures, r²SCAN+rVV10 converged them, and any other method is a single point on those. Energies have no zero-point terms. The fastest of the searched reactions is taken for each member, by transition-state theory at 250 °C and 10 Pa, so its sort can change along the series. No rate can exceed the gas's collisions with a site. A star marks what is bound to the surface, and an amorphous face is one small patch, whose sites may not be typical. A product can fall back until its by-product leaves, or until a further step uses it up, which is assumed to take a second. An H atom that splits off an arriving molecule on a metal is assumed not to return. This method's transition states missed our check against measurements: r²SCAN+rVV10 put 18 of 19, mostly of small molecules on silicon and metals, lower against the gas than experiments do, and was off by 0.38 eV on average (76% of their mean size, or 3.7 decades in a rate at 250 °C), and rev-vdW-DF2 by 0.30 eV (59%). A second check judged r²SCAN+rVV10's mean errors by pass marks that we fixed beforehand. Its measurements are mostly of small molecules, and its desorptions mostly of weakly bound ones, near 200 K. The 55 free-energy barriers to desorption from metals were 22% off, mostly too high, which passes, but is no better than guessing one value for all (rev-vdW-DF2 was 30% off, mostly too low, and misses). Without Au and Ag r²SCAN+rVV10's error is 32%, which would miss. The 31 on bare oxides and graphite were 18% off, which passes (rev-vdW-DF2 was 29% off, and misses). The 20 prefactors of desorption were 1.5 decades off, mostly too high, which only just passes, but is no better than guessing one value for all. The 16 free-energy barriers to a first reaction on metals were 26% off, mostly too low, which misses (rev-vdW-DF2 was 26% off, mostly too low, and misses). The 14 free-energy barriers to a layer's decomposition on metals were 51% off, mostly too high, which misses, and is no better than guessing one value for all (rev-vdW-DF2 was 50% off, and misses). The worst was four times too high, in a perfect layer that left its fragments no free site, and 3 more layers gave no value. The 10 chances that a precursor reacts at a collision were 4.2 decades off, too high in 8, which misses, and is no better than guessing one value for all (rev-vdW-DF2 was 4.0 decades off, too high in 8, and misses). About half of those references are our estimates from the dose that saturates a face, whereas the calculation is for its best site. The 12 chances that H₂ or CH₄ reacts at a collision with a metal were 1.6 decades off, too high in 12, which passes (rev-vdW-DF2 was 1.0 decades off, too high in 10, and passes). The 43 full layers' densities were 27% off, which misses. On metals the outcome was right for 42 of 43 molecules that react on heating, and 18 of 27 that leave whole, which misses. Another 5 of its slowest cases hadn't ended. No rate was checked for a precursor of Mo, Ru or Hf, on a native oxide, or for any precursor on a layer. These are calculated steps on ideal slabs, and no forecast of whether or where a film grows, even where the methods agree. A rule that we built on such steps called 22 of 50 published cases of selective deposition rightly (44%), where always saying “no selectivity” gets 25."], "members": [{"member": "amorphous HfO₂ with 6.7 OH per nm²", "note": "O–H* + BuCN → O–(BuCN·H)*.", "r²SCAN+rVV10": 0.16, "rev-vdW-DF2": 0.36, "optB88-vdW": 0.25, "HSE06-D3(BJ)": 0.16, "ωB97M-V": 0.41}, {"member": "amorphous SiO₂ with 4.1 OH per nm²", "note": "O–H* + BuCN → O–(BuCN·H)*. Another proposed path, which might be lower, came to nothing in DFT.", "r²SCAN+rVV10": 0.55, "rev-vdW-DF2": 0.54, "optB88-vdW": 0.46, "HSE06-D3(BJ)": 0.73, "ωB97M-V": 0.95}, {"member": "bare Cu(111)", "note": "BuCN → C₅H₈N* + H*, by C–H scission.", "r²SCAN+rVV10": 0.29, "rev-vdW-DF2": 0.56, "optB88-vdW": 0.52}, {"member": "bare Mo(110)", "note": "BuCN → C₅H₈N* + H*, by C–H scission.", "r²SCAN+rVV10": -2.96, "rev-vdW-DF2": -2.67, "optB88-vdW": -2.49}, {"member": "bare Ru(0001)", "note": "BuCN → C₅H₈N* + H*, by C–H scission.", "r²SCAN+rVV10": -1.73, "rev-vdW-DF2": -1.41, "optB88-vdW": -1.18}, {"member": "bare TiN(100)", "note": "BuCN → C₅H₈N* + H*, by C–H scission, on the face's metal atoms. Another reaction is quicker, but mostly turns back (BuCN → C₅H₈N* + H*, by C–H scission, with the H going to the face's N).", "r²SCAN+rVV10": 0.3, "rev-vdW-DF2": 0.5, "optB88-vdW": 0.38}, {"member": "bare W(110)", "note": "BuCN → C₅H₈N* + H*, by C–H scission.", "r²SCAN+rVV10": -3.37, "rev-vdW-DF2": -2.89, "optB88-vdW": -2.66}, {"member": "methylated amorphous SiO₂ (a model of SiOCH), with 2.8 Si–CH₃ and 1.4 OH per nm²", "note": "O–H* + BuCN → O–(BuCN·H)*.", "r²SCAN+rVV10": 1.23, "rev-vdW-DF2": 1.14, "optB88-vdW": 0.94, "HSE06-D3(BJ)": 1.3, "ωB97M-V": 1.4}]}, {"quantity": "the fastest reaction's barrier from the bound molecule, in eV"}, {"quantity": "the fastest reaction's effective free-energy barrier G at 250 °C and 10 Pa, in eV, such that its rate for a site is (kT/h) exp(−G/kT)", "methods_and_checks": ["Plane-wave PAW DFT on slabs in the DFT code. Learned potentials proposed the structures, r²SCAN+rVV10 converged them, and any other method is a single point on those. Energies have no zero-point terms. The fastest of the searched reactions is taken for each member, by transition-state theory at 250 °C and 10 Pa, so its sort can change along the series. No rate can exceed the gas's collisions with a site. A star marks what is bound to the surface, and an amorphous face is one small patch, whose sites may not be typical. A product can fall back until its by-product leaves, or until a further step uses it up, which is assumed to take a second. An H atom that splits off an arriving molecule on a metal is assumed not to return. This method's transition states missed our check against measurements: r²SCAN+rVV10 put 18 of 19, mostly of small molecules on silicon and metals, lower against the gas than experiments do, and was off by 0.38 eV on average (76% of their mean size, or 3.7 decades in a rate at 250 °C), and rev-vdW-DF2 by 0.30 eV (59%). A second check judged r²SCAN+rVV10's mean errors by pass marks that we fixed beforehand. Its measurements are mostly of small molecules, and its desorptions mostly of weakly bound ones, near 200 K. The 55 free-energy barriers to desorption from metals were 22% off, mostly too high, which passes, but is no better than guessing one value for all (rev-vdW-DF2 was 30% off, mostly too low, and misses). Without Au and Ag r²SCAN+rVV10's error is 32%, which would miss. The 31 on bare oxides and graphite were 18% off, which passes (rev-vdW-DF2 was 29% off, and misses). The 20 prefactors of desorption were 1.5 decades off, mostly too high, which only just passes, but is no better than guessing one value for all. The 16 free-energy barriers to a first reaction on metals were 26% off, mostly too low, which misses (rev-vdW-DF2 was 26% off, mostly too low, and misses). The 14 free-energy barriers to a layer's decomposition on metals were 51% off, mostly too high, which misses, and is no better than guessing one value for all (rev-vdW-DF2 was 50% off, and misses). The worst was four times too high, in a perfect layer that left its fragments no free site, and 3 more layers gave no value. The 10 chances that a precursor reacts at a collision were 4.2 decades off, too high in 8, which misses, and is no better than guessing one value for all (rev-vdW-DF2 was 4.0 decades off, too high in 8, and misses). About half of those references are our estimates from the dose that saturates a face, whereas the calculation is for its best site. The 12 chances that H₂ or CH₄ reacts at a collision with a metal were 1.6 decades off, too high in 12, which passes (rev-vdW-DF2 was 1.0 decades off, too high in 10, and passes). The 43 full layers' densities were 27% off, which misses. On metals the outcome was right for 42 of 43 molecules that react on heating, and 18 of 27 that leave whole, which misses. Another 5 of its slowest cases hadn't ended. No rate was checked for a precursor of Mo, Ru or Hf, on a native oxide, or for any precursor on a layer. These are calculated steps on ideal slabs, and no forecast of whether or where a film grows, even where the methods agree. A rule that we built on such steps called 22 of 50 published cases of selective deposition rightly (44%), where always saying “no selectivity” gets 25."], "members": [{"member": "amorphous HfO₂ with 6.7 OH per nm²", "note": "O–H* + BuCN → O–(BuCN·H)*. In r²SCAN+rVV10 that rate is 10^-4.8 s⁻¹.", "r²SCAN+rVV10": 1.85, "rev-vdW-DF2": 2.11, "optB88-vdW": 1.96, "HSE06-D3(BJ)": 1.83, "ωB97M-V": 2.06}, {"member": "amorphous SiO₂ with 4.1 OH per nm²", "note": "O–H* + BuCN → O–(BuCN·H)*. Another proposed path, which might be lower, came to nothing in DFT. No value is given, since a reaction is crossed far faster than any lasts, so that the rate would rest on what happens next."}, {"member": "bare Cu(111)", "note": "BuCN → C₅H₈N* + H*, by C–H scission. In r²SCAN+rVV10 that rate is 10^-1.1 s⁻¹. By r²SCAN+rVV10 at 250 °C its H could return within a second, so its rate holds only if that H is carried off.", "r²SCAN+rVV10": 1.47, "rev-vdW-DF2": 1.74, "optB88-vdW": 1.7}, {"member": "bare Mo(110)", "note": "BuCN → C₅H₈N* + H*, by C–H scission. In r²SCAN+rVV10 that rate is 10^4.4 s⁻¹. By r²SCAN+rVV10 at 250 °C its H could return within a second, so its rate holds only if that H is carried off. Even unreacted, the molecule stays bound for over a second.", "r²SCAN+rVV10": 0.9, "rev-vdW-DF2": 0.9, "optB88-vdW": 0.9}, {"member": "bare Ru(0001)", "note": "BuCN → C₅H₈N* + H*, by C–H scission. In r²SCAN+rVV10 that rate is 10^4.4 s⁻¹. By r²SCAN+rVV10 at 250 °C its H could return within a second, so its rate holds only if that H is carried off. Even unreacted, the molecule stays bound for over a second.", "r²SCAN+rVV10": 0.9, "rev-vdW-DF2": 0.9, "optB88-vdW": 0.9}, {"member": "bare TiN(100)", "note": "BuCN → C₅H₈N* + H*, by C–H scission, on the face's metal atoms. Another reaction is quicker, but mostly turns back (BuCN → C₅H₈N* + H*, by C–H scission, with the H going to the face's N). No value is given, since a reaction is crossed far faster than any lasts, so that the rate would rest on what happens next."}, {"member": "bare W(110)", "note": "BuCN → C₅H₈N* + H*, by C–H scission. In r²SCAN+rVV10 that rate is 10^4.4 s⁻¹. By r²SCAN+rVV10 at 250 °C its H could return within a second, so its rate holds only if that H is carried off. Even unreacted, the molecule stays bound for over a second.", "r²SCAN+rVV10": 0.9, "rev-vdW-DF2": 0.9, "optB88-vdW": 0.9}, {"member": "methylated amorphous SiO₂ (a model of SiOCH), with 2.8 Si–CH₃ and 1.4 OH per nm²", "note": "O–H* + BuCN → O–(BuCN·H)*. In r²SCAN+rVV10 that rate is 10^-12.9 s⁻¹.", "r²SCAN+rVV10": 2.7, "rev-vdW-DF2": 2.6, "optB88-vdW": 2.4, "HSE06-D3(BJ)": 2.76, "ωB97M-V": 2.87}]}]}